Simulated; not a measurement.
{"formula": "V5Ge3", "space_group": "I4/mcm", "property": "relaxed structure and ground state", "method": {"name": "r²SCAN+rVV10", "program": "dft", "in_general": "The crystal is relaxed with density functional theory in a plane-wave PAW code, using r²SCAN+rVV10, with spin. That is r²SCAN, a meta-GGA functional, with the nonlocal rVV10 term for dispersion forces. DFT starts from a learned potential's guess (PET-MAD or PET-OMat) where that lies near the starting structure, and from the starting structure too where the guess goes far. A few collinear magnetic orders are tried wherever a moment survives, and the relaxation keeps the starting symmetry unless such an order lowers it. All this is at 0 K, for perfectly ordered crystals, without zero-point energy, spin–orbit coupling or a Hubbard U.", "caveats": ["In our tests, without rVV10, r²SCAN made most magnetic metals' net moments too large, a few by over half. A weak moment can be several times too large, and even a large one may not be real."]}, "notes": ["In our tests, without rVV10, r²SCAN made most magnetic metals' net moments too large, a few by over half. A weak moment can be several times too large, and even a large one may not be real."], "values": {"volume_Å3_per_atom": 13.7, "density_g_per_cm3": 7.16, "formation_energy_eV_per_atom": -0.444, "cohesive_energy_eV_per_atom": 5.05, "band_gap_eV": 0.0, "magnetic_order": "antiferromagnetic", "net_spin_moment_μB_per_formula_unit": 0.0, "largest_atomic_spin_moment_μB": 0.96}, "structure": {"cell": {"a": 9.552, "c": 4.806}, "sites": [["V", "4b", 0, 0.5, 0.25], ["V", "16k", 0.0761, 0.2281, 0], ["Ge", "4a", 0, 0, 0.25], ["Ge", "8h", 0.1652, 0.6652, 0]], "relaxed_in": "r²SCAN+rVV10", "starting_structure": "a calculated one from the Materials Project", "before_relaxation": {"space_group": "I4/mcm", "cell": {"a": 9.576, "c": 4.853}, "sites": [["V", "4b", 0, 0.5, 0.25], ["V", "16k", 0.0749, 0.2286, 0], ["Ge", "4a", 0, 0, 0.25], ["Ge", "8h", 0.1664, 0.6664, 0]]}}, "notes_on_the_results": {"notes": ["Relaxed V₅Ge₃: space group I4/mcm, 16 atoms in the primitive cell, 13.70 Å³ per atom, 7.16 g/cm³", "Neighbours: V1 has 10 V (2 at 2.40 and 8 at 2.95 Å) and 4 Ge at 2.53 Å. V2 has 6 Ge at 2.52 to 2.75 Å and 9 V at 2.64 to 3.25 Å. Ge1 has 2 Ge at 2.40 Å and 8 V at 2.59 Å. Ge2 has 10 V at 2.52 to 2.75 Å.", "Formation energy: −0.444 eV per atom, from bcc V (space group Im-3m) and Ge (space group Fd-3m).", "Magnetism: antiferromagnetic, with no net moment. Spins are opposed in all of the V2–V2 pairs at 2.64 Å and in all at 2.81 Å. The moments within atomic spheres, whose radii are about 0.4 of each atom's shortest bond and so grow with it, are V2 ±0.96 μB.", "This is the lowest state found from nine collinear starts. On the structure relaxed from parallel spins, rougher runs with fewer k-points give the states these energies in meV per magnetic atom, by the share of V2–V2 pairs that are opposed: this order (all at 2.64 Å), −11.9; no moments, 0. With each relaxed and with the full k-points, this state lies 15.2 meV per magnetic atom below the state without moments. The atoms that count as magnetic here are 4/5 of the V.", "Band gap (r²SCAN+rVV10): none, so it is a metal. The density of states at the Fermi level, averaged over about 0.1 eV, is 0.34 per eV per atom."]}, "run_times": {"this_calculation": ["r²SCAN+rVV10 single point, 3 runs (16 atoms): from 11 s (45 k-points, spin-polarised) to 14 s (160 k-points, light settings) on 4 vCPUs (AMD EPYC), summing to 38 s.", "r²SCAN+rVV10 single point, 9 runs: from 7 s (16 atoms, 160 k-points, spin-polarised, light settings) to 58 s (16 atoms, 500 k-points, spin-polarised) on 16 vCPUs, summing to 2.9 min.", "r²SCAN+rVV10 relaxation, 3 runs (16 atoms): from 19 s (160 k-points, 5 steps) to 28 s (180 k-points, spin-polarised, 6 steps) on 16 vCPUs, summing to 72 s.", "r²SCAN+rVV10 single point with band energies (16 atoms, 500 k-points, bands at 166 k-points, spin-polarised): 1.8 min on 16 vCPUs (AMD EPYC).", "Together these used 97 vCPU-minutes."]}}